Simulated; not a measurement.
{"formula": "Ba4PCl5", "space_group": "Immm", "property": "Bader charges", "method": {"name": "r²SCAN+rVV10, with Bader's analysis of the density", "program": "our DFT code", "known_error": "In our tests on over 100 crystals, our DFT code's and VASP's mean charges of an element differed by 0.01 e in the median, and by about 0.3 e at most, in perchlorates, where our DFT code's match a calculation with all the electrons."}, "notes": ["Sites are numbered by element in the order of the structure's list, and are given only where an element's atoms differ by 0.05 e or more.", "A Bader charge is not an oxidation state: in a salt it's usually smaller, and in an alloy it also counts how the atoms share the space.", "Our own script averages the atoms' charges, and gives any maximum of the density on a bond between two like atoms of a non-metal or metalloid to those atoms.", "The remaining notes are on the crystal's structure and ground state.", "The gap of a halide in r²SCAN+rVV10 is typically 25 to 35% too narrow, by our tests."], "structure": {"cell": {"a": 4.746, "b": 8.487, "c": 17.508}, "sites": [["Ba", "4g", 0, 0.2512, 0], ["Ba", "4i", 0, 0, 0.3131], ["P", "2c", 0.5, 0.5, 0], ["Cl", "2b", 0, 0.5, 0.5], ["Cl", "8l", 0, 0.258, 0.1753]], "relaxed_in": "r²SCAN+rVV10", "starting_structure": "a calculated one from the Alexandria database"}, "values": {"mean_charges_e": {"Ba": 1.51, "P": -1.89, "Cl": -0.83}, "charges_of_unlike_sites_e": {"Ba1": 1.46, "Ba2": 1.55}, "mean_basin_volumes_Å3": {"Ba": 28.2, "P": 43.6, "Cl": 36.1}}, "ground_state": {"method": "r²SCAN+rVV10", "program": "our DFT code", "energy_above_hull_meV_per_atom": 53, "magnetic_order": "none"}, "notes_on_the_results": {"notes": ["The basins leave out 5% of the cell, where the density is under 0.001 electrons per bohr³."]}, "run_times": {"this_property": ["Our DFT code, r²SCAN+rVV10 single point with Bader charges (10 atoms, 135 k-points): 40 s on 4 vCPUs (Intel Xeon)."]}}